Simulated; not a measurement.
{"formula": "KBr2F8", "space_group": "C2/m", "property": "lattice thermal conductivity", "of": {"temperature_K": 300}, "method": {"name": "harmonic phonons by finite displacements in r²SCAN+rVV10", "program": "Our DFT code for the forces and phonopy 4.13 for the interpolation, with our own scripts for the force constants and sums", "known_error": "In our tests of r²SCAN, 11 of 136 crystals with a measured structure had an imaginary mode, and in 7 crystals whose lowest mode was at 20i to 73i cm⁻¹, VASP's lay within 9 cm⁻¹ of it."}, "notes": ["Wavevectors q are in the reciprocal axes of the conventional cell.", "The remaining notes are on the crystal's structure and ground state.", "r²SCAN+rVV10 can choose the wrong magnetic order, or give one to a crystal that really has none."], "caution": "Some of these results are doubtful; see the notes after them.", "values": {"conductivity_W_per_m_K": null}, "structure": {"cell": {"a": 8.178, "b": 8.044, "c": 6.475, "beta": 117.98}, "sites": [["K", "2a", 0, 0, 0], ["Br", "4i", 0.3965, 0, 0.7261], ["F", "4i", 0.1758, 0, 0.74], ["F", "4i", 0.3682, 0, 0.2586], ["F", "8j", 0.098, 0.2688, 0.2615]], "relaxed_in": "r²SCAN+rVV10", "starting_structure": "a calculated one from the Alexandria database"}, "ground_state": {"method": "r²SCAN+rVV10", "program": "our DFT code", "energy_above_hull_meV_per_atom": 56, "magnetic_order": "antiferromagnetic"}, "notes_on_the_results": {"notes": ["No conductivity was calculated, since the Boltzmann equation needs every phonon to be real.", "There are imaginary modes at 4 of the 6 wavevectors that were calculated. The lowest calculated mode is 46i cm⁻¹ at q = (0, 0, 1/2). It has 100% of its kinetic energy on F. F moves furthest. So the crystal would distort at 0 K, unless zero-point motion prevents it. Heat can make such a structure stable, which harmonic phonons can't show.", "The remaining notes are on the crystal's structure and ground state.", "Another structure of this formula, one from Alexandria in space group P-1, lies 5 meV per atom below the crystal.", "In r²SCAN+rVV10, a gap as narrow as this crystal's is often half the real one, or less."]}, "run_times": {"this_property": ["Our DFT code, r²SCAN+rVV10 single point, 92 runs (spin-polarised): from 32 s (22 atoms, 144 k-points) to 9.6 min (44 atoms, 72 k-points) on 16 vCPUs, summing to 5.0 h.", "Our DFT code, PBEsol single point (22 atoms, 24 k-points, spin-polarised): 32 s on 4 vCPUs (AMD EPYC).", "Our DFT code, PBEsol relaxation, 3 runs (22 atoms, spin-polarised): from 20 s (96 k-points, 2 steps) to 78 s (48 k-points, 15 steps) on 16 vCPUs (AMD EPYC), summing to 2.5 min.", "Our DFT code, PBEsol single point with band energies, 2 runs (22 atoms, 96 k-points, spin-polarised): 17 s (bands at 43 k-points) and 24 s (bands at 123 k-points) on 16 vCPUs (AMD EPYC).", "phonopy, phonon spectrum and thermal properties from given force constants (11 atoms): 2 s on 4 vCPUs (Intel Xeon).", "phonopy, phonon density of states from given force constants (11 atoms): 2 s on 4 vCPUs (Intel Xeon).", "Together these used 80 vCPU-hours."]}}